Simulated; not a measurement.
{"material": "amorphous Al₈₀Sc₁₂La₈ oxide", "family": "amorphous high-κ oxides", "design": {"base": "Al", "second": "La", "second_percent": 8, "third": "Sc", "third_percent": 12, "fourth": null, "fourth_percent": 0, "nitrogen": 0}, "nominal_atomic_percent": {"Al": 32.0, "La": 3.2, "O": 60.0, "Sc": 4.8}, "method": "One cell of this glass, which learned potentials quenched from the melt and DFT then relaxed. One cell's values scatter about the glass's. Springs kept the hot anions from pairing. So fast a quench leaves more disorder than a real glass has, and the composition may really crystallise or unmix. VASP then calculated the cells in r²SCAN+rVV10 at one k-point, without spin. A cell counts as relaxed if no force is over 0.15 eV/Å. A learned potential proposes how the ions follow a strain or a field, and directions in which it slides are pinned. That can leave one cell's modulus a fifth too high. The moduli are Voigt's averages, an upper bound. Neighbours are counted within 1.32 times the cation's usual distance to its three nearest anions, and their means are over the cations. The mean bond length averages each kind of bond's median. The formation energy is from the elements' crystals and molecules, whose runs had their own cutoff and k-meshes, with no correction. The electrons' responses are plain r²SCAN's. The spectrum is of independent electrons on a finer mesh, with the empty bands raised by HSE06's shift. Tauc's line is fitted where α is 30,000 to 200,000 per cm, and no gap is given where it ends well below the cells' lowest transitions. The index is at 633 nm, from ε∞ in a finite field, with that spectrum's dispersion.", "check_against_measurements": {"summary": "Against measurements on dense films and bulk glasses of oxides and oxynitrides, this method's mean error, and its root-mean-square error in a change, were: density 1% low and 5% (45 cases); Young's modulus 18% low and 21% (29 cases); index 1% high and 3% (34 cases); dielectric constant κ 3% low and 37% (76 cases); Tauc gap 13% low and 23% (31 cases, and 1 with no value). Over amorphous materials of all sorts, they were 1% high and 2% for 50 bond lengths, and 1% high and 13% for 53 coordination numbers. No formation energy or thermal conductivity was compared.", "properties": {"density": {"bar": "met", "least_change_taken_as_resolved": "12%"}, "Young's modulus": {"bar": "missed, with an error in a change of 21% (23% among films), against a bar of 11% and 64% for predicting no change", "least_change_taken_as_resolved": "26%"}, "refractive index": {"bar": "missed, with an error in a change of 4.1% among films, against a bar of 3.5% and 19% for predicting no change", "least_change_taken_as_resolved": "7%"}, "dielectric constant κ": {"bar": "missed, with an error in a change of 37% (45% among films), against a bar of 15% and 90% for predicting no change", "least_change_taken_as_resolved": "57%"}, "Tauc gap": {"bar": "missed, with an error in a change of 23%, against a bar of 9% and 39% for predicting no change", "least_change_taken_as_resolved": "26%"}, "mean bond length": {"bar": "missed, with an error in a change of 2.7% among films, against a bar of 2% and 22% for predicting no change", "least_change_taken_as_resolved": "4%"}, "mean coordination number": {"bar": "missed, with an error in a change of 13% (15% among films), against a bar of 10% and 69% for predicting no change", "least_change_taken_as_resolved": "17%"}}}, "atoms_in_the_cell": {"Al": 32, "La": 4, "O": 60, "Sc": 4}, "density_g_per_cm3": 3.506, "youngs_modulus_gpa": 108.098, "mean_coordination": 4.85, "mean_bond_length_angstrom": 1.941, "formation_energy_ev_per_atom": -3.323, "static_dielectric_constant": 11.542, "refractive_index": 1.737, "tauc_gap_ev": 5.815, "bulk_modulus_gpa": 88.501, "shear_modulus_gpa": 41.691, "electronic_dielectric_constant": 2.966, "hse06_gap_between_levels_at_gamma_ev": 5.451, "failures": [], "structure_from_the_learned_potential": {"cubic_cell_side_angstrom": 10.67, "positions_angstrom": {"Al": [[1.941, 9.945, 1.477], [3.003, 0.755, 3.626], [7.269, 0.302, 2.438], [8.811, 9.147, 7.333], [3.348, 4.642, 4.438], [4.796, 10.516, 0.283], [1.767, 5.063, 9.635], [0.082, 7.349, 0.561], [8.429, 1.501, 9.743], [10.621, 1.016, 3.605], [5.208, 2.011, 9.274], [7.918, 6.822, 5.409], [10.189, 3.813, 8.958], [3.674, 8.212, 3.518], [6.092, 10.483, 8.19], [0.473, 3.714, 5.024], [4.824, 7.076, 6.091], [2.262, 5.265, 6.917], [8.225, 2.728, 1.858], [1.3, 8.102, 5.62], [10.282, 1.447, 7.2], [7.491, 5.411, 7.639], [9.16, 5.488, 3.488], [1.09, 6.423, 3.484], [7.954, 0.243, 5.408], [5.067, 6.603, 1.008], [9.16, 8.778, 3.94], [9.92, 10.432, 1.307], [4.424, 4.978, 9.639], [5.396, 10.075, 5.104], [8.305, 3.414, 5.717], [2.253, 0.339, 6.127]], "La": [[2.651, 8.486, 8.815], [1.458, 3.442, 1.653], [5.357, 2.678, 6.275], [7.903, 5.384, 0.211]], "O": [[5.479, 4.842, 0.849], [9.014, 0.239, 6.947], [6.379, 5.774, 8.951], [0.542, 9.022, 0.936], [4.463, 7.925, 7.555], [0.078, 8.114, 4.351], [0.024, 5.325, 4.425], [4.758, 1.629, 0.234], [2.22, 9.322, 6.46], [2.111, 3.934, 5.644], [7.429, 9.051, 8.523], [3.048, 9.782, 2.894], [9.986, 2.932, 6.142], [1.502, 0.709, 4.543], [8.715, 4.345, 2.252], [3.099, 9.952, 0.224], [0.805, 4.64, 8.037], [8.401, 7.097, 3.687], [9.737, 2.148, 8.725], [9.032, 0.004, 10.479], [4.223, 6.844, 10.146], [10.36, 8.593, 7.878], [8.256, 8.714, 5.626], [7.252, 3.787, 7.052], [3.771, 5.707, 5.799], [0.756, 0.553, 1.982], [8.931, 5.001, 8.825], [9.477, 10.589, 4.385], [3.001, 4.359, 0.048], [4.967, 3.58, 8.684], [5.162, 9.618, 9.47], [3.105, 5.437, 8.435], [0.178, 2.755, 3.596], [8.184, 4.913, 4.85], [4.359, 7.204, 2.39], [1.112, 6.764, 9.88], [4.687, 3.621, 4.026], [3.233, 1.979, 2.451], [8.219, 2.878, 0.122], [8.763, 6.517, 6.936], [7.517, 1.97, 5.196], [6.86, 1.21, 9.036], [2.298, 5.068, 3.111], [6.65, 2.069, 2.331], [0.36, 4.14, 10.449], [2.34, 7.424, 4.283], [3.974, 0.555, 5.13], [6.3, 10.184, 1.184], [6.396, 10.519, 6.447], [6.419, 6.445, 6.255], [4.642, 1.017, 7.917], [0.105, 6.379, 2.018], [9.171, 7.425, 10.501], [9.01, 1.19, 2.245], [4.793, 8.445, 4.88], [1.329, 6.787, 6.796], [6.725, 10.407, 3.999], [6.557, 7.418, 0.444], [8.712, 9.378, 2.163], [1.299, 1.176, 7.256]], "Sc": [[5.797, 7.664, 9.027], [4.949, 3.038, 1.97], [7.806, 8.942, 0.196], [10.343, 6.656, 8.12]]}}, "structure_relaxed_by_dft": {"cubic_cell_side_angstrom": 10.662, "positions_angstrom": {"Al": [[1.939, 9.938, 1.475], [3.007, 0.75, 3.623], [7.276, 0.29, 2.437], [8.82, 9.134, 7.338], [3.348, 4.63, 4.431], [4.792, 10.496, 0.291], [1.77, 5.057, 9.628], [0.081, 7.345, 0.563], [8.423, 1.502, 9.731], [10.611, 1.027, 3.605], [5.203, 2.004, 9.269], [7.909, 6.836, 5.409], [10.178, 3.814, 8.95], [3.673, 8.199, 3.517], [6.087, 10.468, 8.186], [0.469, 3.717, 5.013], [4.81, 7.075, 6.087], [2.261, 5.258, 6.91], [8.215, 2.729, 1.865], [1.301, 8.096, 5.604], [10.275, 1.452, 7.191], [7.487, 5.42, 7.632], [9.152, 5.5, 3.487], [1.094, 6.407, 3.471], [7.949, 0.231, 5.414], [5.065, 6.597, 1.005], [9.152, 8.784, 3.937], [9.913, 10.428, 1.302], [4.428, 4.97, 9.629], [5.394, 10.063, 5.105], [8.293, 3.414, 5.708], [2.257, 0.345, 6.12]], "La": [[2.617, 8.488, 8.804], [1.461, 3.407, 1.629], [5.358, 2.681, 6.277], [7.898, 5.381, 0.205]], "O": [[5.481, 4.837, 0.84], [9.015, 0.234, 6.948], [6.37, 5.765, 8.947], [0.539, 9.016, 0.934], [4.437, 7.918, 7.551], [0.078, 8.125, 4.345], [0.023, 5.332, 4.428], [4.763, 1.615, 0.236], [2.212, 9.319, 6.451], [2.108, 3.929, 5.637], [7.429, 9.04, 8.52], [3.047, 9.767, 2.89], [9.975, 2.933, 6.132], [1.503, 0.716, 4.536], [8.679, 4.353, 2.26], [3.09, 9.944, 0.214], [0.801, 4.639, 8.029], [8.39, 7.108, 3.691], [9.732, 2.15, 8.717], [9.034, 0.01, 10.463], [4.222, 6.834, 10.138], [10.375, 8.59, 7.898], [8.257, 8.726, 5.626], [7.251, 3.796, 7.046], [3.773, 5.695, 5.791], [0.758, 0.55, 1.987], [8.923, 5.004, 8.809], [9.465, 10.593, 4.379], [3.0, 4.341, 0.047], [4.975, 3.574, 8.682], [5.164, 9.603, 9.468], [3.105, 5.421, 8.426], [0.164, 2.764, 3.586], [8.182, 4.926, 4.861], [4.36, 7.18, 2.396], [1.119, 6.758, 9.882], [4.688, 3.607, 4.026], [3.246, 1.964, 2.442], [8.209, 2.876, 0.126], [8.755, 6.549, 6.944], [7.509, 1.962, 5.205], [6.854, 1.205, 9.026], [2.289, 5.04, 3.106], [6.646, 2.055, 2.334], [0.349, 4.153, 10.444], [2.341, 7.405, 4.275], [3.971, 0.547, 5.129], [6.303, 10.173, 1.179], [6.394, 10.498, 6.449], [6.414, 6.463, 6.274], [4.63, 1.007, 7.911], [0.088, 6.379, 2.023], [9.163, 7.418, 10.494], [9.008, 1.192, 2.234], [4.787, 8.435, 4.879], [1.331, 6.784, 6.784], [6.72, 10.393, 3.998], [6.549, 7.415, 0.441], [8.704, 9.378, 2.161], [1.302, 1.188, 7.248]], "Sc": [[5.786, 7.656, 9.004], [4.957, 3.031, 1.961], [7.802, 8.931, 0.181], [10.343, 6.652, 8.12]]}}, "run_times": ["melt and quench on the learned potential PET-MAD-S 1.6 (with VASP's single points, to correct its pressure), 6 runs (100 atoms): 5,769 to 7,380 s each on 4 vCPUs (AMD EPYC).", "r²SCAN+rVV10 relaxation in VASP, 6 runs (100 atoms): 252 to 2,231 s each on 16 vCPUs (AMD EPYC, Intel Xeon).", "r²SCAN response to a field in VASP, 4 runs (100 atoms): 894 to 1,821 s each on 16 vCPUs (AMD EPYC, Intel Xeon).", "r²SCAN+rVV10 force constants in VASP, 4 runs (100 atoms): 714 to 1,016 s each on 16 vCPUs (AMD EPYC).", "r²SCAN+rVV10 elastic constants in VASP, 6 runs (100 atoms): 773 to 1,970 s each on 16 vCPUs (AMD EPYC, Intel Xeon).", "HSE06 levels in VASP, 4 runs (100 atoms): 121 to 215 s each on 16 vCPUs (AMD EPYC, Intel Xeon).", "r²SCAN optical spectrum in VASP, 4 runs (100 atoms): 420 to 864 s each on 16 vCPUs (AMD EPYC, Intel Xeon)."]}